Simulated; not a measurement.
{"series": "Guests put into the same voids of amorphous Ni₅₀Zr₅₀", "what_changes": "the guest", "about": "These values are gathered from the members' own records, and the series may have further members that aren't given here. A pair of members is compared in the methods that have both. The methods disagree on it if two put it in opposite orders, each by more than any stated margin, and it's otherwise too close to tell if one is within that margin. Signs are counted likewise. A percentage is null where the mean size is within the margin. Agreement between methods doesn't show that they're right.", "quantities": [{"quantity": "the mean solution energy of an extra atom that was put into a void, against its element, in eV", "methods_and_checks": ["Plane-wave PAW DFT, on paths that a learned potential proposed, in cells of 100 to 120 atoms that learned potentials quenched. The other methods are single points on them, and PBEsol's and RPBE's are scaled to their own volumes. This missed its check. In 16 scored cases in glasses of metals alone, the main method's mean barrier was on average 48% from the measured activation energy of diffusion (Hahn et al., 1987; Dörner and Mehrer, 1991; Sharma et al., 1994; Faupel et al., 2003; Rigoni et al., 2024), and too low in all, where our mark was 20%. So these single hops' barriers and rates shouldn't be taken for those of long-range diffusion. Changes between guests in one glass were off by a mean of 0.18 eV, or 65% of their measured size, and 8 of the 8 over 0.3 eV had the right sign. Ag's mean barrier in CuZr was 32% over a doubtful measurement that we had set aside beforehand. No solution energy was checked. Sites differ, so in nitrides and carbides a case's mean solution energy has a standard error of about 0.24 eV (34% of its typical size), and its mean barrier one of 0.23 eV (18%). In other hosts those are 0.16 eV (26%) and 0.18 eV (16%)."], "members": [{"member": "Li", "note": "In 1 of 6 places it took a host atom's site. Its record has doubts on 1 of 6 places.", "r²SCAN": 0.72, "PBEsol": 0.74, "RPBE": 0.67}, {"member": "Be", "note": "Its record has doubts on 1 of 6 places.", "r²SCAN": -0.11, "PBEsol": -0.09, "RPBE": -0.11}, {"member": "B", "r²SCAN": -1.01, "PBEsol": -0.96, "RPBE": -0.87}, {"member": "Na", "note": "In 4 of 6 places it took a host atom's site.", "r²SCAN": 2.12, "PBEsol": 2.22, "RPBE": 2.1}, {"member": "Mg", "note": "In 3 of 6 places it took a host atom's site.", "r²SCAN": 0.59, "PBEsol": 0.65, "RPBE": 0.6}, {"member": "Al", "note": "In 4 of 6 places it took a host atom's site.", "r²SCAN": -0.66, "PBEsol": -0.6, "RPBE": -0.56}, {"member": "Si", "note": "In 1 of 6 places it took a host atom's site.", "r²SCAN": -1.28, "PBEsol": -1.33, "RPBE": -1.19}, {"member": "P", "r²SCAN": -2.44, "PBEsol": -2.4, "RPBE": -2.12}, {"member": "V", "note": "In 1 of 6 places it took a host atom's site.", "r²SCAN": 0.45, "PBEsol": 0.65, "RPBE": 0.62}, {"member": "Cr"}, {"member": "Mn"}, {"member": "Fe"}, {"member": "Co"}, {"member": "Ni", "note": "Its record has doubts on 1 of 6 places.", "PBEsol": -0.45, "RPBE": -0.43}, {"member": "Cu", "r²SCAN": 0.15, "PBEsol": 0.17, "RPBE": 0.15}, {"member": "Zn", "note": "In 1 of 6 places it took a host atom's site.", "r²SCAN": -0.01, "PBEsol": 0.02, "RPBE": 0.06}, {"member": "Ga", "note": "In 3 of 6 places it took a host atom's site.", "r²SCAN": -0.74, "PBEsol": -0.7, "RPBE": -0.61}, {"member": "Ge", "note": "In 1 of 6 places it took a host atom's site. Its record has doubts on 1 of 6 places.", "r²SCAN": -0.96, "PBEsol": -0.96, "RPBE": -0.76}, {"member": "Y", "note": "In 5 of 6 places it took a host atom's site.", "r²SCAN": 0.75, "PBEsol": 0.7, "RPBE": 0.72}, {"member": "Zr", "note": "In 3 of 6 places it took a host atom's site.", "r²SCAN": 0.28, "PBEsol": 0.28, "RPBE": 0.33}, {"member": "Nb", "note": "In 2 of 6 places it took a host atom's site.", "r²SCAN": 0.64, "PBEsol": 0.67, "RPBE": 0.66}, {"member": "Mo", "note": "In 3 of 6 places it took a host atom's site.", "PBEsol": 0.84, "RPBE": 0.86}, {"member": "Ru", "note": "In 2 of 6 places it took a host atom's site. Its record has doubts on 1 of 6 places.", "r²SCAN": -0.38, "PBEsol": -0.27, "RPBE": -0.34}, {"member": "Rh", "note": "In 3 of 6 places it took a host atom's site.", "PBEsol": -0.99, "RPBE": -1.03}, {"member": "Pd", "note": "In 3 of 6 places it took a host atom's site.", "r²SCAN": -0.91, "PBEsol": -0.9, "RPBE": -0.84}, {"member": "Ag", "note": "In 4 of 6 places it took a host atom's site.", "r²SCAN": 0.39, "PBEsol": 0.28}, {"member": "In", "note": "In 4 of 6 places it took a host atom's site.", "r²SCAN": -0.11, "PBEsol": 0.0, "RPBE": 0.18}, {"member": "Sn", "note": "In 3 of 6 places it took a host atom's site. Its record has doubts on 1 of 6 places.", "r²SCAN": -0.48, "PBEsol": -0.38, "RPBE": -0.24}, {"member": "Sb", "note": "In 3 of 6 places it took a host atom's site.", "r²SCAN": -0.66, "PBEsol": -0.63, "RPBE": -0.43}, {"member": "La", "note": "In 3 of 6 places it took a host atom's site. Its record has doubts on 2 of 6 places.", "r²SCAN": 1.1, "PBEsol": 1.03, "RPBE": 1.09}, {"member": "Hf", "note": "In 5 of 6 places it took a host atom's site. Its record has doubts on 1 of 6 places.", "r²SCAN": 0.27, "PBEsol": 0.27, "RPBE": 0.31}, {"member": "Ta", "note": "In 2 of 6 places it took a host atom's site.", "r²SCAN": 0.62, "PBEsol": 0.62, "RPBE": 0.66}, {"member": "W", "note": "In 4 of 6 places it took a host atom's site.", "r²SCAN": 1.19, "PBEsol": 1.1, "RPBE": 1.16}, {"member": "Re", "note": "In 3 of 6 places it took a host atom's site. Its record has doubts on 2 of 6 places.", "r²SCAN": 0.45, "PBEsol": 0.5, "RPBE": 0.47}, {"member": "Ir", "note": "In 3 of 6 places it took a host atom's site.", "r²SCAN": -1.26, "PBEsol": -1.04, "RPBE": -1.1}, {"member": "Pt", "note": "In 5 of 6 places it took a host atom's site.", "r²SCAN": -1.63, "PBEsol": -1.49, "RPBE": -1.46}, {"member": "Au", "note": "In 4 of 6 places it took a host atom's site. Its record has doubts on 1 of 6 places.", "r²SCAN": -0.63, "PBEsol": -0.6, "RPBE": -0.52}, {"member": "Bi", "note": "In 3 of 6 places it took a host atom's site.", "r²SCAN": 0.25, "PBEsol": 0.25, "RPBE": 0.48}]}, {"quantity": "the mean barrier of the lowest single hop that was found from where it came to rest, in eV", "methods_and_checks": ["Plane-wave PAW DFT, on paths that a learned potential proposed, in cells of 100 to 120 atoms that learned potentials quenched. The other methods are single points on them, and PBEsol's and RPBE's are scaled to their own volumes. This missed its check. In 16 scored cases in glasses of metals alone, the main method's mean barrier was on average 48% from the measured activation energy of diffusion (Hahn et al., 1987; Dörner and Mehrer, 1991; Sharma et al., 1994; Faupel et al., 2003; Rigoni et al., 2024), and too low in all, where our mark was 20%. So these single hops' barriers and rates shouldn't be taken for those of long-range diffusion. Changes between guests in one glass were off by a mean of 0.18 eV, or 65% of their measured size, and 8 of the 8 over 0.3 eV had the right sign. Ag's mean barrier in CuZr was 32% over a doubtful measurement that we had set aside beforehand. No solution energy was checked. Sites differ, so in nitrides and carbides a case's mean solution energy has a standard error of about 0.24 eV (34% of its typical size), and its mean barrier one of 0.23 eV (18%). In other hosts those are 0.16 eV (26%) and 0.18 eV (16%)."], "members": [{"member": "Li", "note": "In 1 of 6 places it took a host atom's site. Its record has doubts on 1 of 6 places.", "r²SCAN": 0.78, "PBEsol": 0.76, "RPBE": 0.76}, {"member": "Be", "note": "Its record has doubts on 1 of 6 places.", "r²SCAN": 0.63, "PBEsol": 0.64, "RPBE": 0.62}, {"member": "B", "PBEsol": 0.86, "RPBE": 0.84}, {"member": "Na", "note": "In 4 of 6 places it took a host atom's site.", "r²SCAN": 0.98, "PBEsol": 1.0, "RPBE": 0.92}, {"member": "Mg", "note": "In 3 of 6 places it took a host atom's site.", "r²SCAN": 1.11, "PBEsol": 1.03, "RPBE": 0.96}, {"member": "Al", "note": "In 4 of 6 places it took a host atom's site.", "r²SCAN": 1.02, "PBEsol": 1.02, "RPBE": 0.93}, {"member": "Si", "note": "In 1 of 6 places it took a host atom's site.", "r²SCAN": 0.8, "PBEsol": 0.77, "RPBE": 0.73}, {"member": "P", "r²SCAN": 0.9, "PBEsol": 0.91, "RPBE": 0.83}, {"member": "V", "note": "In 1 of 6 places it took a host atom's site.", "r²SCAN": 0.97, "PBEsol": 0.84, "RPBE": 0.82}, {"member": "Cr"}, {"member": "Mn"}, {"member": "Fe"}, {"member": "Co"}, {"member": "Ni", "note": "Its record has doubts on 1 of 6 places.", "r²SCAN": 0.73, "PBEsol": 0.72, "RPBE": 0.67}, {"member": "Cu", "r²SCAN": 0.72, "PBEsol": 0.71, "RPBE": 0.67}, {"member": "Zn", "note": "In 1 of 6 places it took a host atom's site.", "r²SCAN": 0.76, "PBEsol": 0.76, "RPBE": 0.7}, {"member": "Ga", "note": "In 3 of 6 places it took a host atom's site.", "r²SCAN": 0.74, "PBEsol": 0.77, "RPBE": 0.72}, {"member": "Ge", "note": "In 1 of 6 places it took a host atom's site. Its record has doubts on 1 of 6 places.", "r²SCAN": 0.86, "PBEsol": 0.83, "RPBE": 0.8}, {"member": "Y", "note": "In 5 of 6 places it took a host atom's site.", "r²SCAN": 1.39, "PBEsol": 1.39, "RPBE": 1.32}, {"member": "Zr", "note": "In 3 of 6 places it took a host atom's site.", "r²SCAN": 0.99, "PBEsol": 0.91, "RPBE": 0.85}, {"member": "Nb", "note": "In 2 of 6 places it took a host atom's site.", "r²SCAN": 1.02, "PBEsol": 0.9}, {"member": "Mo", "note": "In 3 of 6 places it took a host atom's site.", "r²SCAN": 0.93, "PBEsol": 0.93, "RPBE": 0.83}, {"member": "Ru", "note": "In 2 of 6 places it took a host atom's site. Its record has doubts on 1 of 6 places.", "r²SCAN": 0.77, "PBEsol": 0.76, "RPBE": 0.67}, {"member": "Rh", "note": "In 3 of 6 places it took a host atom's site.", "r²SCAN": 0.86, "PBEsol": 0.89, "RPBE": 0.79}, {"member": "Pd", "note": "In 3 of 6 places it took a host atom's site.", "r²SCAN": 1.07, "PBEsol": 1.07, "RPBE": 0.99}, {"member": "Ag", "note": "In 4 of 6 places it took a host atom's site.", "PBEsol": 1.46, "RPBE": 1.37}, {"member": "In", "note": "In 4 of 6 places it took a host atom's site.", "r²SCAN": 1.16, "PBEsol": 1.14, "RPBE": 1.07}, {"member": "Sn", "note": "In 3 of 6 places it took a host atom's site. Its record has doubts on 1 of 6 places.", "r²SCAN": 1.1, "PBEsol": 1.06, "RPBE": 0.96}, {"member": "Sb", "note": "In 3 of 6 places it took a host atom's site.", "r²SCAN": 0.87, "PBEsol": 0.9, "RPBE": 0.85}, {"member": "La", "note": "In 3 of 6 places it took a host atom's site. Its record has doubts on 2 of 6 places.", "r²SCAN": 1.42, "PBEsol": 1.45, "RPBE": 1.36}, {"member": "Hf", "note": "In 5 of 6 places it took a host atom's site. Its record has doubts on 1 of 6 places.", "r²SCAN": 1.13, "PBEsol": 1.11, "RPBE": 1.02}, {"member": "Ta", "note": "In 2 of 6 places it took a host atom's site.", "r²SCAN": 1.35, "PBEsol": 1.32, "RPBE": 1.22}, {"member": "W", "note": "In 4 of 6 places it took a host atom's site.", "r²SCAN": 1.23, "PBEsol": 1.24, "RPBE": 1.13}, {"member": "Re", "note": "In 3 of 6 places it took a host atom's site. Its record has doubts on 2 of 6 places.", "r²SCAN": 1.03, "PBEsol": 1.03, "RPBE": 0.93}, {"member": "Ir", "note": "In 3 of 6 places it took a host atom's site.", "r²SCAN": 0.93, "PBEsol": 0.97, "RPBE": 0.84}, {"member": "Pt", "note": "In 5 of 6 places it took a host atom's site.", "r²SCAN": 1.04, "PBEsol": 1.14, "RPBE": 1.01}, {"member": "Au", "note": "In 4 of 6 places it took a host atom's site. Its record has doubts on 1 of 6 places.", "r²SCAN": 1.09, "PBEsol": 1.08, "RPBE": 0.99}, {"member": "Bi", "note": "In 3 of 6 places it took a host atom's site.", "r²SCAN": 1.22, "PBEsol": 1.28, "RPBE": 1.15}]}, {"quantity": "the mean energy at that hop's top, against the guest's element, in eV", "methods_and_checks": ["Plane-wave PAW DFT, on paths that a learned potential proposed, in cells of 100 to 120 atoms that learned potentials quenched. The other methods are single points on them, and PBEsol's and RPBE's are scaled to their own volumes. This missed its check. In 16 scored cases in glasses of metals alone, the main method's mean barrier was on average 48% from the measured activation energy of diffusion (Hahn et al., 1987; Dörner and Mehrer, 1991; Sharma et al., 1994; Faupel et al., 2003; Rigoni et al., 2024), and too low in all, where our mark was 20%. So these single hops' barriers and rates shouldn't be taken for those of long-range diffusion. Changes between guests in one glass were off by a mean of 0.18 eV, or 65% of their measured size, and 8 of the 8 over 0.3 eV had the right sign. Ag's mean barrier in CuZr was 32% over a doubtful measurement that we had set aside beforehand. No solution energy was checked. Sites differ, so in nitrides and carbides a case's mean solution energy has a standard error of about 0.24 eV (34% of its typical size), and its mean barrier one of 0.23 eV (18%). In other hosts those are 0.16 eV (26%) and 0.18 eV (16%)."], "members": [{"member": "Li", "note": "In 1 of 6 places it took a host atom's site. Its record has doubts on 1 of 6 places.", "r²SCAN": 1.5, "PBEsol": 1.5}, {"member": "Be", "note": "Its record has doubts on 1 of 6 places.", "r²SCAN": 0.53, "PBEsol": 0.55, "RPBE": 0.51}, {"member": "B", "r²SCAN": -0.12, "PBEsol": -0.09, "RPBE": -0.03}, {"member": "Na", "note": "In 4 of 6 places it took a host atom's site.", "r²SCAN": 3.1, "PBEsol": 3.22, "RPBE": 3.03}, {"member": "Mg", "note": "In 3 of 6 places it took a host atom's site.", "r²SCAN": 1.71, "PBEsol": 1.68, "RPBE": 1.56}, {"member": "Al", "note": "In 4 of 6 places it took a host atom's site.", "r²SCAN": 0.36, "PBEsol": 0.42, "RPBE": 0.37}, {"member": "Si", "note": "In 1 of 6 places it took a host atom's site.", "r²SCAN": -0.48, "PBEsol": -0.57, "RPBE": -0.46}, {"member": "P", "r²SCAN": -1.54, "PBEsol": -1.5, "RPBE": -1.29}, {"member": "V", "note": "In 1 of 6 places it took a host atom's site.", "r²SCAN": 1.42, "PBEsol": 1.49, "RPBE": 1.44}, {"member": "Cr"}, {"member": "Mn"}, {"member": "Fe"}, {"member": "Co"}, {"member": "Ni", "note": "Its record has doubts on 1 of 6 places.", "r²SCAN": 0.33, "PBEsol": 0.28, "RPBE": 0.24}, {"member": "Cu", "r²SCAN": 0.87, "PBEsol": 0.87, "RPBE": 0.83}, {"member": "Zn", "note": "In 1 of 6 places it took a host atom's site.", "r²SCAN": 0.75, "PBEsol": 0.78, "RPBE": 0.76}, {"member": "Ga", "note": "In 3 of 6 places it took a host atom's site.", "r²SCAN": 0.0, "PBEsol": 0.08, "RPBE": 0.11}, {"member": "Ge", "note": "In 1 of 6 places it took a host atom's site. Its record has doubts on 1 of 6 places.", "r²SCAN": -0.1, "PBEsol": -0.14, "RPBE": 0.04}, {"member": "Y", "note": "In 5 of 6 places it took a host atom's site.", "r²SCAN": 2.15, "PBEsol": 2.08, "RPBE": 2.04}, {"member": "Zr", "note": "In 3 of 6 places it took a host atom's site.", "r²SCAN": 1.27, "PBEsol": 1.19, "RPBE": 1.17}, {"member": "Nb", "note": "In 2 of 6 places it took a host atom's site.", "r²SCAN": 1.66, "PBEsol": 1.57, "RPBE": 1.54}, {"member": "Mo", "note": "In 3 of 6 places it took a host atom's site.", "r²SCAN": 1.81, "PBEsol": 1.77, "RPBE": 1.69}, {"member": "Ru", "note": "In 2 of 6 places it took a host atom's site. Its record has doubts on 1 of 6 places.", "r²SCAN": 0.38, "PBEsol": 0.49, "RPBE": 0.33}, {"member": "Rh", "note": "In 3 of 6 places it took a host atom's site.", "r²SCAN": -0.27, "PBEsol": -0.1, "RPBE": -0.24}, {"member": "Pd", "note": "In 3 of 6 places it took a host atom's site.", "r²SCAN": 0.15, "PBEsol": 0.17, "RPBE": 0.15}, {"member": "Ag", "note": "In 4 of 6 places it took a host atom's site.", "PBEsol": 1.74, "RPBE": 1.77}, {"member": "In", "note": "In 4 of 6 places it took a host atom's site.", "r²SCAN": 1.05, "PBEsol": 1.14, "RPBE": 1.25}, {"member": "Sn", "note": "In 3 of 6 places it took a host atom's site. Its record has doubts on 1 of 6 places.", "r²SCAN": 0.62, "PBEsol": 0.68, "RPBE": 0.73}, {"member": "Sb", "note": "In 3 of 6 places it took a host atom's site.", "r²SCAN": 0.2, "PBEsol": 0.27, "RPBE": 0.42}, {"member": "La", "note": "In 3 of 6 places it took a host atom's site. Its record has doubts on 2 of 6 places.", "r²SCAN": 2.52, "PBEsol": 2.48, "RPBE": 2.45}, {"member": "Hf", "note": "In 5 of 6 places it took a host atom's site. Its record has doubts on 1 of 6 places.", "r²SCAN": 1.4, "PBEsol": 1.38, "RPBE": 1.32}, {"member": "Ta", "note": "In 2 of 6 places it took a host atom's site.", "r²SCAN": 1.97, "PBEsol": 1.93, "RPBE": 1.88}, {"member": "W", "note": "In 4 of 6 places it took a host atom's site.", "r²SCAN": 2.43, "PBEsol": 2.34, "RPBE": 2.29}, {"member": "Re", "note": "In 3 of 6 places it took a host atom's site. Its record has doubts on 2 of 6 places.", "r²SCAN": 1.48, "PBEsol": 1.52, "RPBE": 1.4}, {"member": "Ir", "note": "In 3 of 6 places it took a host atom's site.", "r²SCAN": -0.33, "PBEsol": -0.08, "RPBE": -0.26}, {"member": "Pt", "note": "In 5 of 6 places it took a host atom's site.", "r²SCAN": -0.59, "PBEsol": -0.35, "RPBE": -0.45}, {"member": "Au", "note": "In 4 of 6 places it took a host atom's site. Its record has doubts on 1 of 6 places.", "r²SCAN": 0.46, "PBEsol": 0.47, "RPBE": 0.47}, {"member": "Bi", "note": "In 3 of 6 places it took a host atom's site.", "r²SCAN": 1.47, "PBEsol": 1.54, "RPBE": 1.63}]}]}